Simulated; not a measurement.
{"formula": "Ca2Ni3IrSi4", "space_group": "P-4m2", "property": "orbital make-up of the electronic states", "method": {"name": "r²SCAN, with Löwdin's projections of the states", "program": "our DFT code", "known_error": "In our tests on 61 crystals, our DFT code and VASP agreed within 0.05 eV on a centre and 1 point on a share nine times in ten, but another choice of orbitals often changes a share by 10 to 60% of itself, and typically moves a centre by 0.1 eV, or by 0.3 for an early metal's d and 0.7 for a metal's p."}, "notes": ["Our DFT code projects the states on free atoms' orbitals, made orthogonal by Löwdin's method, and our own script averages over energy, so counts and shares are approximate.", "A shell's centre is the mean energy of the middle 80% of its filled states, over all its element's atoms, and its marks are the means around their 10% and 90% points. Its count includes its share of the bonds, so a formally empty shell has one too.", "Energies are from the Fermi level, and states are counted down to −12 eV, or −17 for Si 3p. A shell may have gaps between its marks, so its centre is a mean and needn't be a level. Weight in a distant band can pull a mark far out, and the centre too.", "Densities of states are of both spins, and are converged to about 5%, except beside narrow peaks and in dips. Those at the Fermi level are averaged over about 0.1 eV, so beside a steep edge they take in its tail.", "The rest of the states lies in shells that aren't named, such as most elements' outer s, or in no orbital, as between the atoms. Most metals' empty p shells aren't projected on, so their neighbours' counts and shares take in part of that weight.", "The empty d shell of Ca is projected on for the shares, and not for the counts.", "The d shell of Ca is wide enough to take in part of the neighbours' states, so its weight at the Fermi level can be too high.", "These states are calculated without spin–orbit coupling, which would split Ir 5d."], "structure": {"cell": {"a": 3.925, "c": 9.883}, "sites": [["Ca", "2g", 0, 0.5, 0.2589], ["Ni", "1a", 0, 0, 0], ["Ni", "2g", 0, 0.5, 0.626], ["Ir", "1b", 0.5, 0.5, 0], ["Si", "1c", 0.5, 0.5, 0.5], ["Si", "1d", 0, 0, 0.5], ["Si", "2g", 0, 0.5, 0.8646]], "relaxed_in": "r²SCAN", "starting_structure": "a calculated one from the Alexandria database"}, "values": {"filled_shells": {"Ni 3d": {"electrons_per_atom": 8.9, "centre_eV": -2.38, "lower_mark_eV": -3.9, "upper_mark_eV": -1.2}, "Ir 5d": {"electrons_per_atom": 8.2, "centre_eV": -3.7, "lower_mark_eV": -6.0, "upper_mark_eV": -1.6}, "Si 3p": {"electrons_per_atom": 3.2, "centre_eV": -3.69, "lower_mark_eV": -6.8, "upper_mark_eV": -0.7}}, "states_at_the_fermi_level_per_eV_per_atom": 0.36, "mean_states_per_eV_per_atom_in_ranges_from_the_fermi_level": {"−1.5 to 0 eV": 0.52, "−0.3 to 0 eV": 0.41, "0 to 0.3 eV": 0.37, "0 to 1.5 eV": 0.38}, "shares_at_the_fermi_level_percent": {"Si 3p": 33, "Ni 3d": 29, "Ca 3d": 17, "Ir 5d": 10, "the rest": 11}, "states_at_the_fermi_level_per_eV_per_atom_of_its_element": {"Ca 3d": 0.3, "Ni 3d": 0.35, "Ir 5d": 0.35, "Si 3p": 0.3}}, "ground_state": {"method": "r²SCAN", "program": "our DFT code", "energy_above_hull_meV_per_atom": 10, "magnetic_order": "none"}, "notes_on_the_results": {"notes": ["Within 1.5 eV of the Fermi level the density of states, per eV and atom and averaged over about 0.1 eV, is highest (0.73) at the lower end of that range. Within 1.5 eV of the Fermi level it is lowest (0.30) at +1.35 eV."]}, "run_times": {"this_property": ["Our DFT code, r²SCAN single point with density of states, 2 runs (10 atoms, 324 k-points, 2,023-point k-mesh for the density of states): 24 to 25 s each on 16 vCPUs (AMD EPYC).", "Of these, the runs added for the analysis of the shells (methods run: r²SCAN) used 6.7 vCPU-minutes.", "Of these, the runs added for the analysis of the Fermi level (methods run: r²SCAN) used 6.4 vCPU-minutes.", "A calculation may also rest on runs that weren't added for it."]}}